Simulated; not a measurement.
{"formula": "YbGa6", "space_group": "P4/nbm", "property": "relaxed structure and formation energy", "method": {"name": "r²SCAN", "program": "dft", "known_error": "On alloys and other crystals with few anions or none in our tests, it missed measured formation enthalpies by 0.05 eV per atom and volumes by 1.5% on average."}, "notes": ["The values with spin–orbit coupling rest on a further run, with no atom moved. All the others leave it out.", "The hull is built from a list of measured and predicted phases of these elements, in the same method. Most of those were relaxed by a learned potential and then loosely by DFT, which in a few left the potential's cell as it was.", "The states at the Fermi level are averaged over about 0.1 eV.", "A label such as Ga1 counts that element's sites, in the structure's order.", "The formation energy is relative to fcc Yb and α-Ga.", "r²SCAN binds trivalent Yb too weakly, by about 0.6 eV for each Yb atom beyond its usual error, and divalent YbCl₂ by 0.4, in our tests against measurement. It also puts Yb's filled 4f levels too high, which narrows the gap of a compound of divalent Yb or closes it."], "caution": "Some of these results are doubtful; see the notes after them.", "values": {"formation_energy_eV_per_atom": -0.307, "energy_above_hull_meV_per_atom": 6, "cohesive_energy_eV_per_atom": 3.03, "band_gap_eV": 0.0, "states_at_fermi_level_per_eV_per_atom": 0.32, "unenhanced_sommerfeld_coefficient_mJ_per_K2_per_mol_of_atoms": 0.76, "density_g_per_cm3": 7.28, "volume_Å3_per_atom": 19.28, "magnetic_order": "none", "formation_energy_with_spin_orbit_eV_per_atom": -0.306, "band_gap_with_spin_orbit_eV": 0.0, "states_at_fermi_level_with_spin_orbit_per_eV_per_atom": 0.55, "dimensions_of_bonding": 3, "is_polar": false, "nearest_neighbours_Å": {"Ga–Ga": 2.41, "Yb–Ga": 3.21}, "neighbours": {"Yb": "16 Ga (12 at 3.21 and 4 at 3.50 Å)", "Ga1": "5 Ga (1 at 2.41 and 4 at 2.54 Å) and 4 Yb at 3.21 Å", "Ga2": "7 Ga (1 at 2.45, 2 at 2.54 and 4 at 2.99 Å) and 2 Yb at 3.21 and 3.50 Å"}, "lowest_mixture_of_other_formulas": [{"formula": "YbGa5", "space_group": "I4/mmm", "share_of_atoms": 0.857, "formation_energy_eV_per_atom": -0.355, "structure_is_from": "the Materials Project"}, {"formula": "Ga", "share_of_atoms": 0.143}], "energy_above_that_mixture_meV_per_atom": -3}, "structure": {"origin_choice": 2, "cell": {"a": 5.947, "c": 7.63}, "sites": [["Yb", "2c", 0.75, 0.25, 0], ["Ga", "4g", 0.25, 0.25, 0.1579], ["Ga", "8m", 0.0271, 0.9729, 0.342]], "relaxed_in": "r²SCAN", "before_relaxation": {"source": "a calculated one from the Materials Project", "space_group": "P4/nbm", "origin_choice": 2, "cell": {"a": 6.023, "c": 7.679}, "sites": [["Yb", "2c", 0.75, 0.25, 0], ["Ga", "4g", 0.25, 0.25, 0.1615], ["Ga", "8m", 0.0579, 0.9421, 0.3503]]}}, "notes_on_the_results": {"notes": ["DFT reaches this structure both by itself and after a learned potential has taken the relaxation's first steps. No distortion of lower symmetry was looked for, except any that an order of spins or orbitals brings, so the crystal may be unstable against one.", "The crystal lies 6 meV per atom above another structure of this formula, one built by analogy in space group P2/c. That structure has a formation energy of −0.313 eV per atom and 19.3 Å³ per atom, and is listed with 14 atoms in its primitive cell. On its own mesh of k-points, that structure's gap is zero in r²SCAN.", "No lower state came from starting with parallel or opposed spins.", "Spin–orbit coupling's change in the states at the Fermi level is so large that it may come from a sharp peak in the density of states, and is then unreliable."]}, "run_times": {"relaxation_and_ground_state": ["r²SCAN single point, 9 runs (14 atoms): from 20 s (108 k-points, light settings) to 1.9 min (108 k-points, spin-polarised, light settings) on 4 vCPUs (AMD EPYC), summing to 6.8 min.", "r²SCAN single point, 4 runs (28 atoms, spin-polarised, light settings): from 43 s (72 k-points) to 62 s (75 k-points) on 16 vCPUs (AMD EPYC), summing to 3.4 min.", "r²SCAN relaxation, 2 runs (14 atoms, 150 k-points): 66 s (7 steps) and 3.0 min (18 steps) on 16 vCPUs (AMD EPYC).", "r²SCAN relaxation (14 atoms, 64 k-points, 4 steps): 62 s on 4 vCPUs (AMD EPYC).", "r²SCAN single point with band energies (14 atoms, 245 k-points, bands at 90 k-points): 18 s on 16 vCPUs (AMD EPYC).", "r²SCAN single point with density of states (14 atoms, 64 k-points, 512-point k-mesh for the density of states): 30 s on 4 vCPUs (AMD EPYC).", "r²SCAN+SOC single point with density of states (14 atoms, 64 k-points, 512-point k-mesh for the density of states): 2.7 min on 16 vCPUs (AMD EPYC).", "Together these used 3.4 vCPU-hours."]}}